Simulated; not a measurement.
{"formula": "C4H8Li2O8", "space_group": "P-1", "property": "point defect", "of": {"defect": "S on O's site", "site": ["O", "2i", 0.4654, 0.0236, 0.7185]}, "method": {"name": "r²SCAN+rVV10 supercell at one k-point, searched from several starting structures in PBEsol, corrected for its size, and set against HSE06's band edges", "program": "VASP 6.6.1, with our DFT code for the band edges and the permittivity, and pydefect 0.10.1 for the correction"}, "notes": ["An electron that might trap itself beside it wasn't sought. Only the nearest neighbours are listed, so longer bonds may be left out.", "The remaining notes are on the crystal's structure and ground state.", "The gap in r²SCAN+rVV10 is typically 20 to 30% too narrow, by our tests."], "caution": "Some of these results are doubtful; see the notes after them.", "values": {"stable_charges": null, "transition_levels": null, "formation_energy_with_fermi_level_at_valence_band_top_eV": null, "formation_energy_with_fermi_level_in_mid_gap_eV": null}, "structure": {"cell": {"a": 6.07, "b": 7.18, "c": 8.918, "alpha": 103.93, "beta": 91.16, "gamma": 100.55}, "sites": [["Li", "2i", 0.1472, 0.3957, 0.395], ["Li", "2i", 0.1608, 0.0025, 0.7727], ["H", "2i", 0.0984, 0.2337, 0.1085], ["H", "2i", 0.1371, 0.7062, 0.8523], ["H", "2i", 0.1344, 0.5829, 0.1282], ["H", "2i", 0.2226, 0.1633, 0.5191], ["H", "2i", 0.2565, 0.9187, 0.1267], ["H", "2i", 0.4497, 0.3071, 0.5526], ["H", "2i", 0.4684, 0.4872, 0.1985], ["H", "2i", 0.4582, 0.0728, 0.3495], ["C", "2i", 0.1028, 0.7469, 0.3566], ["C", "2i", 0.2496, 0.6754, 0.2253], ["C", "2i", 0.3807, 0.8447, 0.1669], ["C", "2i", 0.4948, 0.2369, 0.9741], ["O", "2i", 0.0096, 0.1282, 0.6586], ["O", "2i", 0.0128, 0.7554, 0.812], ["O", "2i", 0.1002, 0.6702, 0.4693], ["O", "2i", 0.2851, 0.1837, 0.9679], ["O", "2i", 0.3381, 0.2349, 0.4668], ["O", "2i", 0.3872, 0.5641, 0.2811], ["O", "2i", 0.3858, 0.6446, 0.9132], ["O", "2i", 0.4654, 0.0236, 0.7185]], "relaxed_in": "r²SCAN+rVV10", "starting_structure": "a measured one from the Crystallography Open Database"}, "ground_state": {"method": "r²SCAN+rVV10", "program": "our DFT code", "energy_above_hull_meV_per_atom": 91, "magnetic_order": "none"}, "notes_on_the_results": {"notes": ["Charges from +2 to −2 were calculated, in a supercell of 88 atoms whose images lie 8.5 Å apart. There, at one mean-value k-point, away from Γ, VASP relaxed 18 defect structures with PBEsol, and then, with r²SCAN+rVV10, the best at each charge that the defect held. A relaxation stops, often at its first step in the second functional, once it is predicted to gain under 4 meV more in the first or 8 meV in the second, and that gain is counted. One that runs out of steps may have up to 50 meV left. The size correction (after Kumagai and Oba) uses a static permittivity of 3.9 to 4.7 by axis. Of three sites it is on the one that is lowest at a charge of 0, by 0.21 and 0.55 eV in PBEsol. Its other charges were started only there, and on another site its levels may differ. Of the eight sites that O has, only three were calculated.", "The band edges are HSE06's, by our DFT code, 6.4 eV apart. Aligned by the mean electrostatic potential, HSE06's valence-band top lies 0.78 eV below r²SCAN+rVV10's, and its conduction-band bottom 0.55 eV above r²SCAN+rVV10's, whose gap is 5.12 eV with the supercell's settings. Unless it is said below, a deep level stays put while those edges move, so its depth changes by that edge's shift.", "The defect's levels aren't settled, since at a charge of −2 the whole cell rearranged.", "The study goes on without counting those runs of the defect, so none of the numbers below is settled. That leaves no calculated state at a charge of −2, though one there may be stable. It may lie far lower, so any formation energy below may be far too high, and any charge beyond those that were calculated is a guess. As the Fermi level rises through the gap, the defect's charge goes from +2 to +1, then 0. (+2/+1) lies 0.20 eV above the valence-band top and 6.25 eV below the conduction-band bottom. (+1/0) lies 1.54 eV above the valence-band top and 4.91 eV below the conduction-band bottom.", "At a charge of 0, it has 1 H at 1.40 Å, where O had 1 H at 0.99 Å, and lies 0.3 Å off the site. At a charge of +1, with one unpaired electron and 79% of the atoms' spin on one S, it has 1 C at 1.78 Å and 1 H at 1.92 Å, where O had 1 H at 0.99 Å and 1 C at 1.41 Å, and lies 0.4 Å off the site, and one H atom has moved 1.1 Å away from the defect's site. At a charge of +2, it has 1 O at 1.73 Å, 1 C at 1.81 Å and 1 H at 2.02 Å, where O had 1 H at 0.99 Å and 1 C at 1.41 Å, and lies 0.9 Å off the site, and one H atom has moved 1.2 Å away from the defect's site.", "Formation energy, not settled: 1.01 eV with the Fermi level in mid-gap (−0.73 eV at the valence-band top and 1.01 eV at the conduction-band bottom), with chemical potentials, counted from the elements at 0 K, of −0.10 eV for S and −2.17 eV for O, in equilibrium with elemental C, solid H₂O from the Materials Project, solid Li₂CO₃ from the Materials Project, solid LiHCO₃ (structure by analogy) and solid Li₂SO₄·H₂O from the Materials Project. By these energies the crystal can't form from H₂ and O₂ at 1000 K and 1 bar (−0.71 eV for H and −1.10 eV for O), so, of the growths that its competing phases allow, the one that needs the least of those gases is taken, whether or not it is the best. Where the energy is below zero, the defect would form until it had moved the Fermi level. These energies put the crystal 91 meV per atom above its competing phases of other formulas, so it is taken as level with them, which narrows the chemical potentials' range or fixes them.", "At a charge of +1 the defect can capture an electron from the conduction-band bottom, which frees 4.91 eV. Its luminescence isn't settled, since its levels aren't, so these numbers are only for information. The atoms then move, by 2.4 amu^½ Å in mass-weighted distance, and give 1.07 eV to phonons, so the emission peaks at 3.84 eV. Of that relaxation, 0.40 eV is the correction for the cell's size, mostly for the ions' polarisation beyond it. The motion and its forces are only those within the cell. By the forces that set off that motion, the phonons' mean energy is 131 meV, and so the Huang–Rhys factor is 8.2. That makes the band 0.88 eV wide at half its height in the cold, and 0.89 eV at 300 K. The two states' parabolas cross 3.4 eV up, which is the classical barrier to capture without light. Any error in HSE06's gap passes into these energies.", "At a charge of −2 at least one starting structure didn't settle, or rearranged the whole cell, and is left out. That near the valence-band top, and at so high a charge, (+2/+1) may not lie in the gap at all, given the error of the correction for the cell's size.", "These further numbers aren't settled. A state at a charge of −2 isn't counted, since the whole cell rearranged. If it is counted, then by r²SCAN+rVV10's own states, at +2, +1, 0 and −2, (0/−2) lies 1.31 eV below the conduction-band bottom."], "on_the_method": {"known_error": "This sort of defect wasn't checked systematically, but donors' levels deeper than 0.1 eV were 0.4 eV from measured ones on average, and anion vacancies' 0.6 eV; formation energies were 0.5 eV off for Schottky and Frenkel pairs, nearly all in halides, and a like calculation of neutral oxygen vacancies was 0.8 eV off."}}, "run_times": {"this_property": ["Our DFT code, r²SCAN single point, 2 runs (44 atoms): 9 s (36 k-points) and 15 s (120 k-points) on 16 vCPUs (AMD EPYC).", "Our DFT code, r²SCAN single point with band energies, 3 runs (44 atoms, 36 k-points): from 9 s (bands at 15 k-points) to 19 s (bands at 103 k-points) on 16 vCPUs (AMD EPYC), summing to 41 s.", "Our DFT code, HSE06 single point with band energies (44 atoms, 18 k-points, bands at 4 k-points): 2.2 min on 16 vCPUs (Intel Xeon).", "Our DFT code, r²SCAN single point with band energies (44 atoms, 60 k-points, bands at 4 k-points): 13 s on 16 vCPUs (Intel Xeon).", "Our DFT code, r²SCAN DFPT Γ-point phonons, permittivity and Born charges with their ground state (44 atoms, 36 k-points, further k-points of its own for the field's response): 2.7 min on 16 vCPUs (Intel Xeon).", "pydefect, finite-size charge corrections, 19 runs: 2 to 3 s each on 4 vCPUs, summing to 44 s.", "Its runs, timed or not, include those on the perfect crystal, and any on an element, but not those behind its hull of competing phases."]}}